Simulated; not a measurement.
{"formula": "Sn(SeO3)2", "space_group": "P2_1/c", "property": "point defect", "of": {"defect": "Cl on O's site", "site": ["O", "4e", 0.0827, 0.0646, 0.7433]}, "method": {"name": "HSE06 supercell at one k-point, with the atoms held where r²SCAN left them after a search in PBEsol, and corrected for its size", "program": "VASP 6.6.1, with our DFT code for the band gap and the permittivities, and pydefect 0.10.1 for the correction", "known_error": "Twenty donors' levels were 0.13 eV from measured ones on average, but the eight deeper than 0.1 eV were 0.3 off and the worst 1.2."}, "notes": ["VASP then ran HSE06 on three of the defect's structures and on the perfect cell, with the atoms held. Those are the states that were stable in r²SCAN or might become so, and the hybrid hasn't tested any other charge. The valence-band top is the perfect cell's highest level, moved by r²SCAN's step from its k-point to the true top, and the gap of 5.0 eV is HSE06's by our DFT code. These values leave out spin–orbit coupling, which hardly changes the ground state's gap.", "Only the nearest neighbours are listed, so longer bonds may be left out.", "The remaining notes are on the crystal's structure and ground state.", "The gap in r²SCAN is typically 20 to 30% too narrow, by our tests."], "caution": "Some of these results are doubtful; see the notes after them.", "values": {"host_band_gap_eV": 4.95, "stable_charges": [1, 0, -1], "transition_levels": [{"charges": "+1/0", "above_valence_band_eV": 2.68, "below_conduction_band_eV": 2.27}, {"charges": "0/-1", "above_valence_band_eV": 3.64, "below_conduction_band_eV": 1.31}]}, "structure": {"cell": {"a": 4.811, "b": 8.594, "c": 7.036, "beta": 111.43}, "sites": [["Sn", "2a", 0, 0, 0], ["Se", "4e", 0.3616, 0.1509, 0.6883], ["O", "4e", 0.0827, 0.0646, 0.7433], ["O", "4e", 0.2782, 0.1567, 0.1984], ["O", "4e", 0.3493, 0.6538, 0.5794]], "relaxed_in": "r²SCAN", "starting_structure": "a calculated one from the Materials Project"}, "ground_state": {"method": "r²SCAN", "program": "our DFT code", "energy_above_hull_meV_per_atom": 0, "magnetic_order": "none"}, "notes_on_the_results": {"notes": ["Charges from +1 to −1 were calculated, in a supercell of 54 atoms whose images lie 9.6 Å apart. There, at one mean-value k-point, away from Γ, VASP relaxed 14 defect structures with PBEsol, and then, with r²SCAN, the best at each charge that the defect held. A relaxation stops, often at its first step in the second functional, once it is predicted to gain under 4 meV more in the first or 8 meV in the second, and that gain is counted. One that runs out of steps may have up to 50 meV left. The size correction (after Kumagai and Oba) uses a static permittivity of 5.3 to 12.5 by axis. Of three sites it is on the one that is lowest at a charge of +1, by 0.44 and 0.47 eV in PBEsol. Its other charges were started only there, and on another site its levels may differ.", "As the Fermi level rises through the gap, the defect's charge goes from +1 to 0, then −1. (+1/0) lies 2.68 eV above the valence-band top and 2.27 eV below the conduction-band bottom. (0/−1) lies 3.64 eV above the valence-band top and 1.31 eV below the conduction-band bottom.", "Counting from the valence-band top, the study from r²SCAN's energies, in the same gap, has (+1/0) at 2.58 eV; (0/−1) at 3.58 eV.", "At a charge of +1, it has 1 Se at 2.30 Å, 1 Sn at 2.69 Å and 1 O at 2.77 Å, where O had 1 Se at 1.70 Å, 1 Sn at 2.06 Å and 1 O at 2.71 Å, and lies 0.5 Å off the site. At a charge of 0, with one unpaired electron and 62% of the atoms' spin on one Se, it has 1 Sn at 2.37 Å, where O had 1 Se at 1.70 Å and 1 Sn at 2.06 Å (of which 1 Se is now 2.97 Å away), and lies 0.3 Å off the site, and one Se atom has moved 1.1 Å away from the defect's site. At a charge of −1, it has 1 Sn at 2.35 Å, where O had 1 Se at 1.70 Å and 1 Sn at 2.06 Å (of which 1 Se is now 3.23 Å away), and lies 0.3 Å off the site, and one Se atom has moved 1.4 Å away from the defect's site.", "HSE06 often makes so wide a gap too narrow, by a few tenths of an eV or, in the widest, by over 2 eV, so levels may lie further from one edge or both than is given, and one just inside the true gap may be missed.", "Another form of this crystal is 3 meV per atom lower, so this one may be unstable to a distortion that this supercell can't hold."]}, "run_times": {"this_property": ["Our DFT code, r²SCAN single point (18 atoms, 40 k-points): 13 s on 4 vCPUs (AMD EPYC).", "Our DFT code, HSE06 single point with band energies (18 atoms, 24 k-points, bands at 2 k-points): 61 s on 16 vCPUs (AMD EPYC).", "Our DFT code, r²SCAN single point with band energies (18 atoms, 72 k-points, bands at 4 k-points): 25 s on 4 vCPUs (AMD EPYC).", "Our DFT code, r²SCAN DFPT Γ-point phonons, permittivity and Born charges with their ground state (18 atoms, 40 k-points, further k-points of its own for the field's response): 45 s on 16 vCPUs (AMD EPYC).", "pydefect, finite-size charge corrections, 15 runs: 2 to 3 s each on 4 vCPUs, summing to 31 s.", "Its runs, timed or not, include those on the perfect crystal, and the semilocal search for the defect's structures."]}}